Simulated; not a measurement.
{"formula": "RbKMnBr4", "space_group": "P2_1/m", "property": "electric field gradients and quadrupole couplings", "method": {"name": "r²SCAN+U+rVV10 (U = 1.7 eV on Mn)", "program": "dft", "known_error": "In our tests on 74 crystals, none a known magnet or with a U, 83 quadrupole couplings lay typically 10% from the measured ones, but small ones can be far off, and in four salts with nearly degenerate d orbitals Fe's Mössbauer splittings were mostly 1.6 to 3 times too large."}, "notes": ["The gradients are for atoms at rest. Vzz is the tensor's principal value of largest size. A coupling is the size of eQVzz/h, for the isotope's tabulated quadrupole moment Q (Stone, IAEA, INDC(NDS)-0833, 2021). A site's number counts its element's sites in the structure's order.", "The gradients are those of the magnetic state, whose order, uneven filling of the orbitals or slight distortion can give a site a gradient or an asymmetry that the structure's symmetry forbids. Where it makes a site's atoms differ, the largest is given. An NQR line leaves out the hyperfine field of that order, which would split it.", "The remaining notes are on the crystal's structure and ground state.", "In our tests on five chlorides and bromides, the gap in r²SCAN with a U was up to 1.5 eV too narrow.", "r²SCAN+U+rVV10 can choose the wrong magnetic order, or give one to a crystal that really has none."], "caution": "Some of these results are doubtful; see the notes after them.", "structure": {"cell": {"a": 7.4, "b": 7.42, "c": 9.276, "beta": 108.46}, "sites": [["Rb", "2e", 0.2362, 0.25, 0.4342], ["K", "2e", 0.2785, 0.25, 0.946], ["Mn", "2e", 0.7228, 0.25, 0.8065], ["Br", "2e", 0.9158, 0.25, 0.081], ["Br", "2e", 0.9141, 0.25, 0.6281], ["Br", "4f", 0.5084, 0.0073, 0.25]], "relaxed_in": "r²SCAN+U+rVV10 (U = 1.7 eV on Mn)", "starting_structure": "a calculated one from the Alexandria database"}, "values": {"sites": {"Rb": {"Vzz_1e21_V_per_m2": -1.5, "asymmetry": 0.22, "isotope": "87Rb", "quadrupole_coupling_size_MHz": 4.85, "highest_NQR_line_MHz": 2.44}, "K": {"Vzz_1e21_V_per_m2": -0.86, "asymmetry": 0.82, "isotope": "39K", "quadrupole_coupling_size_MHz": 1.25, "highest_NQR_line_MHz": 0.692}, "Mn": {"Vzz_1e21_V_per_m2": 1.13, "asymmetry": 0.3, "isotope": "55Mn", "quadrupole_coupling_size_MHz": 9.02, "highest_NQR_line_MHz": 2.66}, "Br1": {"Vzz_1e21_V_per_m2": 14.7, "asymmetry": 0.03, "Vzz_axis": "towards a neighbouring Mn", "isotope": "79Br", "quadrupole_coupling_size_MHz": 110, "highest_NQR_line_MHz": 54.9}, "Br2": {"Vzz_1e21_V_per_m2": 14.6, "asymmetry": 0.15, "Vzz_axis": "towards a neighbouring Mn", "isotope": "79Br", "quadrupole_coupling_size_MHz": 109, "highest_NQR_line_MHz": 54.9}, "Br3": {"Vzz_1e21_V_per_m2": 10.9, "asymmetry": 0.19, "Vzz_axis": "towards a neighbouring Mn", "isotope": "79Br", "quadrupole_coupling_size_MHz": 81.6, "highest_NQR_line_MHz": 41.0}}}, "ground_state": {"method": "r²SCAN+U+rVV10", "program": "dft", "energy_above_hull_meV_per_atom": 28, "magnetic_order": "antiferromagnetic"}, "notes_on_the_results": {"notes": ["By Löwdin's projections, Br1's p orbital along the axis of Vzz holds 1.81 electrons, and the two across it 1.94 each on average; Br2's p orbital along the axis of Vzz holds 1.82 electrons, and the two across it 1.94 each on average; Br3's p orbital along the axis of Vzz holds 1.82 electrons, and the two across it 1.93 each on average. These counts move charge from anions to cations, so they compare only between sites with like neighbours, and to about 0.03 electron. In our tests an imbalance of under 0.2 electron followed the gradient poorly.", "Where the asymmetry is near 1, Vzz's sign and axis say little."]}, "run_times": {"this_property": ["r²SCAN+U+rVV10 single point with electric field gradients (28 atoms, 45 k-points, spin-polarised): 2.9 min on 16 vCPUs (Intel Xeon).", "r²SCAN+U+rVV10 single point (28 atoms, 45 k-points, spin-polarised): 2.2 min on 16 vCPUs (Intel Xeon).", "Together these used 82 vCPU-minutes."]}}